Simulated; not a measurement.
{"formula": "Y3Zn3Ga", "space_group": "Imm2", "property": "relaxed structure and formation energy", "method": {"name": "r²SCAN", "program": "dft", "known_error": "On alloys and other crystals with few anions or none in our tests, it missed measured formation enthalpies by 0.05 eV per atom and volumes by 1.5% on average. Its competing phases and elements may have used any of our builds. Put on one zero, their energies agreed within 0.13 meV per atom in nine of ten, but about one magnetic run in fifty ended in another state."}, "notes": ["A learned potential took the relaxation's first steps, and DFT finished it. No distortion of lower symmetry was looked for, except any that an order of spins or orbitals brings, so the crystal may be unstable against one.", "The hull is built from a list of measured and predicted phases of these elements, in the same method. Most of those were relaxed by a learned potential and then loosely by DFT, which in a few left the potential's cell as it was.", "In our tests the cohesive energies of 22 transition metals missed by 0.4 eV per atom on average, and a compound carries its elements' errors in proportion.", "The states at the Fermi level are averaged over about 0.1 eV.", "A label such as Y1 counts that element's sites, in the structure's order.", "The formation energy is relative to hcp Y (ferromagnetic in r²SCAN, unlike the real metal; the moments lower that metal by about 40 meV per Y atom), hcp Zn and α-Ga.", "Our list of phases has no other structure of this formula, so none was compared.", "r²SCAN can give a metal moments that are too large, or that the real one lacks, and can choose the wrong order."], "caution": "Some of these results are doubtful; see the notes after them.", "structure": {"cell": {"a": 3.736, "b": 4.327, "c": 19.13}, "sites": [["Y", "2a", 0, 0, 0], ["Y", "2a", 0, 0, 0.3815], ["Y", "2b", 0, 0.5, 0.1904], ["Zn", "2a", 0, 0, 0.5523], ["Zn", "2a", 0, 0, 0.8282], ["Zn", "2b", 0, 0.5, 0.757], ["Ga", "2b", 0, 0.5, 0.6261]], "relaxed_in": "r²SCAN", "before_relaxation": {"source": "a calculated one from the Alexandria database", "space_group": "Imm2", "cell": {"a": 3.642, "b": 4.449, "c": 19.233}, "sites": [["Y", "2a", 0, 0, 0], ["Y", "2a", 0, 0, 0.3845], ["Y", "2b", 0, 0.5, 0.1923], ["Zn", "2a", 0, 0, 0.5521], ["Zn", "2a", 0, 0, 0.8317], ["Zn", "2b", 0, 0.5, 0.7597], ["Ga", "2b", 0, 0.5, 0.6274]]}}, "values": {"formation_energy_eV_per_atom": -0.473, "energy_above_hull_meV_per_atom": 52, "cohesive_energy_eV_per_atom": 3.27, "band_gap_eV": 0.0, "states_at_fermi_level_per_eV_per_atom": 0.75, "unenhanced_sommerfeld_coefficient_mJ_per_K2_per_mol_of_atoms": 1.77, "density_g_per_cm3": 5.72, "volume_Å3_per_atom": 22.09, "magnetic_order": "ferromagnetic", "kind_of_order_is_decided_in_this_method": false, "net_moment_μB_per_formula_unit": 1.04, "dimensions_of_bonding": 3, "is_polar": true, "nearest_neighbours_Å": {"Zn–Ga": 2.51, "Zn–Zn": 2.56, "Y–Zn": 3.03, "Y–Ga": 3.05}, "neighbours": {"Y1": "5 Zn (4 at 3.03 and 1 at 3.29 Å), 2 Ga at 3.05 Å and 6 Y (4 at 3.65 and 2 at 3.74 Å)", "Y2": "7 Zn (6 at 3.03 and 1 at 3.27 Å) and 6 Y (4 at 3.65 and 2 at 3.74 Å)", "Y3": "4 Ga at 3.11 Å, 8 Zn (4 at 3.13, 2 at 3.23 and 2 at 3.24 Å) and 2 Y at 3.74 Å", "Zn1": "2 Ga at 2.58 Å (114° apart) and 7 Y (4 at 3.03, 2 at 3.24 and 1 at 3.27 Å)", "Zn2": "2 Zn at 2.56 Å (116° apart) and 7 Y (4 at 3.03, 2 at 3.23 and 1 at 3.29 Å)", "Zn3": "1 Ga at 2.51 Å, 2 Zn at 2.56 Å and 6 Y (2 at 3.03 and 4 at 3.13 Å)", "Ga": "3 Zn (1 at 2.51 and 2 at 2.58 Å) and 6 Y (2 at 3.05 and 4 at 3.11 Å)"}, "shortest_distances_of_other_pairs_Å": {"Ga–Ga": 3.74}, "lowest_mixture_of_other_formulas": [{"formula": "YZn2", "space_group": "Imma", "share_of_atoms": 0.643, "formation_energy_eV_per_atom": -0.453, "structure_is_by_analogy": true}, {"formula": "Y3Ga2", "space_group": "I4/mcm", "share_of_atoms": 0.357, "formation_energy_eV_per_atom": -0.653, "structure_is_from": "the Materials Project"}], "energy_above_that_mixture_meV_per_atom": 52}, "notes_on_the_results": {"notes": ["The magnetic order is undecided, since the lowest states are too close to rank with confidence."]}, "run_times": {"relaxation_and_ground_state": ["The learned potential PET-MAD, first guess at the structure, which DFT may not use (7 atoms): 15 s on 4 vCPUs (AMD EPYC).", "r²SCAN single point, 7 runs: from 11 s (7 atoms, 200 k-points, light settings) to 2.3 min (14 atoms, 96 k-points, spin-polarised, light settings) on 4 vCPUs (AMD EPYC), summing to 5.3 min.", "r²SCAN single point, 8 runs (spin-polarised): from 19 s (14 atoms, 100 k-points, light settings) to 49 s (14 atoms, 280 k-points) on 16 vCPUs (AMD EPYC), summing to 4.1 min.", "r²SCAN relaxation, 3 runs (spin-polarised): from 17 s (7 atoms, 240 k-points, 5 steps) to 59 s (14 atoms, 280 k-points, 4 steps) on 16 vCPUs (AMD EPYC), summing to 1.7 min.", "r²SCAN single point with band energies (7 atoms, 560 k-points, bands at 294 k-points, spin-polarised): 37 s on 16 vCPUs (AMD EPYC).", "Together these used 2.1 vCPU-hours."]}}